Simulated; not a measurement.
{"formula": "La2GaAs", "space_group": "Cmcm", "property": "orbital make-up of the electronic states", "method": {"name": "r²SCAN+rVV10, with Löwdin's projections of the states", "program": "our DFT code", "known_error": "In our tests on 61 crystals, our DFT code and VASP agreed within 0.05 eV on a centre and 1 point on a share nine times in ten, but another choice of orbitals often changes a share by 10 to 60% of itself, and typically moves a centre by 0.1 eV, or by 0.3 for an early metal's d and 0.7 for a metal's p."}, "notes": ["Our DFT code projects the states on free atoms' orbitals, made orthogonal by Löwdin's method, and our own script averages over energy, so counts and shares are approximate.", "A shell's centre is the mean energy of the middle 80% of its filled states, over all its element's atoms, and its marks are the means around their 10% and 90% points. Its count includes its share of the bonds, so a formally empty shell has one too.", "Energies are from the Fermi level, and states are counted down to −12 eV, or −17 for La 5d, Ga 4s, Ga 4p, As 4s and As 4p. A shell may have gaps between its marks, so its centre is a mean and needn't be a level. Weight in a distant band can pull a mark far out, and the centre too.", "Densities of states are of both spins, and are converged to about 5%, except beside narrow peaks and in dips. Those at the Fermi level are averaged over about 0.1 eV, so beside a steep edge they take in its tail.", "The rest of the states lies in shells that aren't named, such as most elements' outer s, or in no orbital, as between the atoms. Most metals' empty p shells aren't projected on, so their neighbours' counts and shares take in part of that weight.", "The d shell of La is wide enough to take in part of the neighbours' states, so its weight in the filled states and at the Fermi level can be too high.", "The f shell of La is empty in the free atom, so its count is mixed in from other states, and its weight in the filled states and at the Fermi level depends much on the projection."], "structure": {"cell": {"a": 4.446, "b": 24.621, "c": 4.284}, "sites": [["La", "4c", 0, 0.0659, 0.25], ["La", "4c", 0, 0.3117, 0.25], ["Ga", "4c", 0, 0.4681, 0.25], ["As", "4c", 0, 0.1886, 0.25]], "relaxed_in": "r²SCAN+rVV10", "starting_structure": "a calculated one from the Alexandria database"}, "values": {"filled_shells": {"La 5d": {"electrons_per_atom": 1.9, "centre_eV": null, "lower_mark_eV": null, "upper_mark_eV": -0.2}, "La 4f": {"electrons_per_atom": 0.1, "centre_eV": -1.54, "lower_mark_eV": -4.3, "upper_mark_eV": -0.2}, "Ga 4s": {"electrons_per_atom": 1.1, "centre_eV": -5.68, "lower_mark_eV": -7.3, "upper_mark_eV": -3.1}, "Ga 4p": {"electrons_per_atom": 2.2, "centre_eV": -1.31, "lower_mark_eV": null, "upper_mark_eV": -0.2}, "As 4s": {"electrons_per_atom": 1.5, "centre_eV": -10.23, "lower_mark_eV": -10.5, "upper_mark_eV": -10.0}, "As 4p": {"electrons_per_atom": 3.8, "centre_eV": -2.31, "lower_mark_eV": -3.2, "upper_mark_eV": -1.5}}, "states_at_the_fermi_level_per_eV_per_atom": 0.53, "mean_states_per_eV_per_atom_in_ranges_from_the_fermi_level": {"−1.5 to 0 eV": 0.64, "−0.3 to 0 eV": 0.78, "0 to 0.3 eV": 0.59, "0 to 1.5 eV": 0.64}, "shares_at_the_fermi_level_percent": {"La 5d": 65, "Ga 4p": 21, "La 4f": 5, "As 4p": 4, "the rest": 4}, "states_at_the_fermi_level_per_eV_per_atom_of_its_element": {"La 5d": 0.69, "La 4f": 0.047, "Ga 4s": 0.005, "Ga 4p": 0.45, "As 4s": 0.002, "As 4p": 0.081}}, "ground_state": {"method": "r²SCAN+rVV10", "program": "our DFT code", "energy_above_hull_meV_per_atom": 24, "magnetic_order": "none"}, "notes_on_the_results": {"notes": ["Part of La 5d lies far down, among the s bands, which pull its lower mark down to −6.9 eV, and can pull its centre too, which comes out at −2.00 eV, so neither is given as a value.", "Part of Ga 4p lies far down, among the s bands, which pull its lower mark down to −5.1 eV, so that isn't given as a value.", "Within 1.5 eV of the Fermi level the density of states, per eV and atom and averaged over about 0.1 eV, is highest (1.16) at +1.25 eV. Within 1.5 eV of the Fermi level it is lowest (0.38) at +0.80 eV."]}, "run_times": {"this_property": ["Our DFT code, r²SCAN+rVV10 single point with density of states (8 atoms, 8×8×8 k-mesh, 15×15×15 k-mesh for the density of states): 42 s on 16 vCPUs (AMD EPYC)."]}}